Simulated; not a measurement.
{"formula": "SrYCuSe2S", "space_group": "Cmcm", "property": "electric field gradients and quadrupole couplings", "method": {"name": "r²SCAN", "program": "dft", "known_error": "In our tests on 74 crystals, 83 quadrupole couplings of various elements lay typically 10% from the measured ones, and within 25% four times in five, though small ones can be far off."}, "notes": ["The gradients are for atoms at rest. Vzz is the tensor's principal value of largest size. A coupling is the size of eQVzz/h, for the isotope's tabulated quadrupole moment Q (Stone, IAEA, INDC(NDS)-0833, 2021).", "The remaining notes are on the crystal's structure and ground state.", "r²SCAN puts Cu's and Ag's filled d levels too high, so such a compound's gap is typically 0.6 to 1.1 eV too narrow, and can close."], "values": {"sites": {"Sr": {"Vzz_1e21_V_per_m2": 1.75, "asymmetry": 0.79, "isotope": "87Sr", "quadrupole_coupling_size_MHz": 12.9, "highest_NQR_line_MHz": 2.04}, "Y": {"Vzz_1e21_V_per_m2": 0.56, "asymmetry": 0.69}, "Cu": {"Vzz_1e21_V_per_m2": -0.27, "asymmetry": 0.26, "Vzz_axis": "along c", "isotope": "63Cu", "quadrupole_coupling_size_MHz": 1.41, "highest_NQR_line_MHz": 0.714}, "Se": {"Vzz_1e21_V_per_m2": 8.88, "asymmetry": 0.18}, "S": {"Vzz_1e21_V_per_m2": 4.74, "asymmetry": 0.7, "isotope": "33S", "quadrupole_coupling_size_MHz": 7.95, "highest_NQR_line_MHz": 4.29}}}, "structure": {"cell": {"a": 4.041, "b": 13.399, "c": 10.32}, "sites": [["Sr", "4c", 0, 0.2613, 0.25], ["Y", "4a", 0, 0, 0], ["Cu", "4c", 0, 0.5253, 0.25], ["Se", "8f", 0, 0.3586, 0.5661], ["S", "4c", 0, 0.9294, 0.25]], "relaxed_in": "r²SCAN", "starting_structure": "a calculated one from the Open Quantum Materials Database"}, "ground_state": {"method": "r²SCAN", "program": "dft", "energy_above_hull_meV_per_atom": 0, "magnetic_order": "none"}, "notes_on_the_results": {"notes": ["By Löwdin's projections, Cu's d orbitals hold 9.79 electrons, and dxy + dx²−y² − (dxz + dyz)/2 − dz² is +0.01, with z along the axis of Vzz. These counts move charge from anions to cations, so they compare only between sites with like neighbours, and to about 0.03 electron. A positive imbalance makes Vzz more positive, but uneven p orbitals, which aren't counted, often outweigh it."]}, "run_times": {"this_property": ["r²SCAN single point with electric field gradients (12 atoms, 144 k-points): 23 s on 4 vCPUs (AMD EPYC).", "r²SCAN single point (12 atoms, 144 k-points): 29 s on 4 vCPUs (AMD EPYC).", "Together these used 3.5 vCPU-minutes."]}}